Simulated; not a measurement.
{"material": "amorphous SiO₂/largely crystalline HfO₂ with an oxide layer of 50% Po and 50% Ta", "family": "dipole layers between amorphous silica and largely crystalline hafnia", "design": {"dopant": "Po", "codopant": "Ta", "share": 50}, "added_cations_1e14_per_cm2": {"Po": 3.63, "Ta": 3.63}, "method": "Learned potentials made this structure. NEP89 quenched the two films, and PET-MAD relaxed them, and then, with every mass set to 25 u, melted the middle of the stack at 5000 K, held it at 3200 K for 4.5 ps, cooled it to 1400 K in 9 ps and then to 100 K, and relaxed it. r²SCAN at 500 eV (PAW, Γ point, dipole correction) then relaxed it for up to 12 steps, towards 0.12 eV/Å. Atoms tagged 0 stayed where the potentials put them, and those tagged 2 moved as one body. The undoped stacks' and crystalline oxides' values were calculated beforehand in the DFT code, with the same PAW files. A threshold shift is the vacuum step of a blank, which is the same stack with a layer of HfO₂, less this stack's.", "check_against_measurements": "This method missed its check: for six elements, differences between mean shifts were 0.32 V off, where 0.25 was allowed and predicting no change gives 0.44. That supports a large change's direction, and not its size. The other quantities are unchecked. No measured shift was compared for Po.", "limits": "There is no silicon channel, gate metal or fixed charge, and the layer was put at the interface by hand. The potentials have no explicit long-range electrostatics. PET-MAD's energies favour large dipoles more than r²SCAN's do, so it probably exaggerates differences between layers. The slab's free faces can set its gap. The melt's height is fixed by an assumed volume for each oxide, which the added thickness mostly repeats.", "note": "This is one small glass. Its step scatters from glass to glass by 0.6 to 1.2 V, depending on the layer, so only the mean of many is a prediction. A state's shares are as the DFT code divides it among the atoms, and another division would give other shares.", "zero_of_the_shifts": "The blank only adds HfO₂ to HfO₂, which should shift nothing, yet its vacuum step lies 0.26 ± 0.05 V from that of the stack with no layer, for an unknown cause. So the zero of these shifts is unsure by about that much, and those from the blank were mostly more negative than the measured ones.", "threshold_shift_of_all_cells_V": {"mean": -0.796, "standard_error": 0.076, "cells": 125, "mean_from_the_stack_with_no_layer": -0.512}, "r2SCAN": {"vacuum_step_hafnia_less_silica_eV": -1.794, "slab_gap_eV": 3.762, "highest_filled_state_shares": {"O": 0.84, "Si": 0.02, "Hf": 0.01, "Ta": 0.01, "Po": 0.13}, "lowest_empty_state_shares": {"O": 0.43, "Si": 0.02, "Hf": 0.03, "Ta": 0.25, "Po": 0.27}, "threshold_shift_V": 0.168, "largest_force_left_eV_per_angstrom": 0.489, "dopants": {"Po": {"effective_coordination_number": 3.94, "oxygen_bond_angstrom": 2.099, "share_of_its_oxygens_on_Si": 0.33, "share_of_its_oxygens_on_Hf": 0.33}, "Ta": {"effective_coordination_number": 4.97, "oxygen_bond_angstrom": 1.934, "share_of_its_oxygens_on_Si": 0.35, "share_of_its_oxygens_on_Hf": 0.5}}, "Si_O_Si_bridges": 42, "oxygens_on_one_Si": 12, "O_O_bonds": 0}, "structure_from_the_learned_potentials": {"cell_angstrom": [10.5, 10.5, 30.0], "elements": "O Si O O O O O O O O O O O Si Si Si O O Si Si O O O O Si Si O Si Si O Si O Si O O O O Si O Si Si O O O Si O O O O O Si O O O O O O O Si O Si O Si O O Si Si Si Si O O O O Hf O O O Hf O O O Hf O O Hf O O Hf Hf O O Hf O O O O Hf O O O O Hf Hf O Hf O Hf Hf O Hf O O O Hf O O Hf O O Hf O O O Hf Hf O Hf O O O O Hf Hf O O Hf O O O O O Hf O O O O O O Ta O Ta Ta Ta O O O O O Po Po O O O O O Po O Po O O", "tags": "10011000111011110011001000001110011011000111110101101001111000011100110012112122211122112221111112212122222121121222112122112111221221122111222111111111111111111111111111", "positions_angstrom": [[9.205, 6.629, 12.568], [8.002, 7.991, 6.29], [7.133, 3.147, 7.66], [7.892, 6.526, 9.663], [3.179, 6.099, 11.384], [8.863, 3.274, 5.753], [6.727, 7.056, 5.903], [1.797, 2.548, 8.739], [2.912, 5.395, 13.94], [6.704, 5.428, 13.247], [7.04, 8.137, 11.98], [3.029, 1.208, 6.825], [0.908, 9.519, 12.018], [9.436, 6.45, 14.191], [0.896, 2.998, 12.076], [4.407, 8.502, 14.664], [7.755, 9.486, 5.628], [6.931, 1.698, 5.404], [6.213, 4.288, 12.176], [5.953, 9.332, 12.051], [6.109, 5.636, 8.036], [7.339, 0.576, 7.764], [0.033, 3.084, 10.686], [2.779, 5.827, 8.641], [5.842, 5.8, 6.448], [6.678, 1.872, 8.531], [9.803, 2.257, 8.208], [6.895, 0.259, 6.205], [3.831, 9.447, 9.896], [2.989, 6.601, 17.089], [3.236, 4.905, 12.46], [10.271, 7.116, 8.421], [10.006, 3.238, 6.89], [2.993, 0.126, 10.578], [6.985, 2.896, 12.449], [5.298, 10.439, 6.207], [6.429, 4.693, 10.619], [7.468, 1.539, 11.682], [10.113, 4.796, 7.336], [2.876, 5.554, 7.041], [8.895, 7.682, 9.079], [7.152, 1.798, 10.083], [9.011, 9.125, 13.135], [4.848, 9.014, 13.19], [8.67, 8.057, 11.968], [0.291, 3.258, 13.552], [8.03, 8.326, 7.874], [4.641, 4.102, 12.442], [1.516, 6.285, 6.456], [8.874, 5.083, 14.974], [1.48, 0.191, 11.089], [4.183, 9.732, 8.373], [5.249, 9.372, 10.624], [0.881, 2.665, 6.241], [4.234, 6.1, 6.318], [9.206, 8.464, 10.471], [2.998, 7.783, 14.798], [2.89, 8.143, 9.894], [3.459, 6.637, 9.905], [3.01, 3.944, 6.848], [10.464, 6.344, 6.997], [6.355, 4.455, 5.633], [4.367, 0.51, 7.411], [2.164, 3.911, 11.833], [0.499, 0.582, 9.854], [6.402, 5.93, 9.578], [2.219, 2.569, 7.16], [7.271, 3.165, 6.048], [0.371, 2.133, 9.407], [5.08, 6.804, 9.89], [9.401, 7.14, 5.991], [5.075, 1.674, 8.313], [6.879, 7.981, 20.888], [8.93, 10.106, 24.168], [6.785, 0.556, 16.737], [0.347, 7.884, 20.832], [5.43, 8.643, 22.775], [8.768, 4.086, 20.652], [1.93, 0.866, 22.588], [1.931, 3.391, 22.777], [7.181, 0.9, 24.544], [6.911, 6.952, 19.132], [1.619, 5.774, 19.448], [9.278, 0.271, 15.392], [7.179, 7.524, 23.065], [3.679, 6.15, 24.536], [5.534, 4.565, 15.529], [3.94, 1.51, 19.178], [1.931, 10.108, 24.17], [3.682, 8.958, 24.596], [8.928, 0.86, 22.586], [5.274, 9.281, 20.565], [5.87, 0.484, 19.526], [10.33, 3.179, 17.175], [4.487, 9.792, 15.661], [7.079, 5.319, 20.322], [9.294, 4.82, 17.081], [3.681, 0.9, 24.54], [1.931, 8.641, 22.778], [1.634, 9.986, 15.268], [5.431, 6.117, 22.583], [2.093, 4.115, 20.531], [3.68, 2.275, 23.069], [8.93, 3.386, 22.78], [5.43, 4.86, 24.165], [7.177, 3.71, 24.595], [3.679, 7.527, 23.067], [0.155, 1.861, 18.927], [7.179, 8.958, 24.592], [3.448, 6.781, 19.041], [3.557, 10.489, 20.488], [0.182, 3.707, 24.595], [7.133, 2.92, 21.113], [5.431, 10.109, 24.168], [8.932, 8.637, 22.777], [0.178, 6.148, 24.545], [7.203, 1.566, 18.437], [3.804, 5.279, 20.493], [8.934, 6.11, 22.584], [1.808, 9.353, 20.666], [1.925, 6.115, 22.586], [3.681, 3.71, 24.595], [3.76, 2.756, 21.006], [0.078, 7.195, 18.833], [0.18, 7.521, 23.07], [3.624, 7.962, 20.942], [5.456, 4.187, 20.819], [5.231, 8.142, 18.902], [0.181, 8.957, 24.596], [7.18, 6.151, 24.536], [5.196, 5.644, 18.428], [1.93, 4.859, 24.168], [7.179, 2.273, 23.07], [0.213, 3.286, 20.875], [2.136, 2.724, 19.062], [0.181, 2.272, 23.069], [5.43, 3.392, 22.774], [0.254, 6.17, 16.99], [7.484, 3.351, 17.322], [0.712, 0.32, 20.019], [5.433, 0.866, 22.588], [8.93, 4.858, 24.169], [0.178, 0.898, 24.54], [8.802, 2.593, 19.352], [3.295, 0.228, 17.826], [5.554, 7.416, 15.143], [8.251, 7.389, 14.89], [8.998, 1.198, 12.052], [1.762, 9.842, 17.045], [0.476, 6.727, 14.496], [6.803, 6.054, 15.038], [5.805, 4.197, 17.34], [2.049, 6.189, 15.485], [4.882, 2.336, 17.078], [5.481, 3.119, 19.106], [7.25, 5.807, 17.02], [8.592, 7.793, 18.594], [0.064, 8.864, 17.394], [5.108, 1.228, 15.349], [8.555, 9.54, 16.779], [2.029, 8.418, 18.814], [9.392, 5.337, 19.106], [1.464, 1.463, 12.131], [6.553, 0.322, 12.297], [0.895, 0.963, 17.279], [10.249, 0.135, 13.474], [3.223, 1.949, 14.906], [1.284, 2.544, 15.435], [1.989, 4.314, 16.019], [8.868, 0.412, 18.294]]}, "structure_after_r2SCAN": {"cell_angstrom": [10.5, 10.5, 30.0], "elements": "O Si O O O O O O O O O O O Si Si Si O O Si Si O O O O Si Si O Si Si O Si O Si O O O O Si O Si Si O O O Si O O O O O Si O O O O O O O Si O Si O Si O O Si Si Si Si O O O O Hf O O O Hf O O O Hf O O Hf O O Hf Hf O O Hf O O O O Hf O O O O Hf Hf O Hf O Hf Hf O Hf O O O Hf O O Hf O O Hf O O O Hf Hf O Hf O O O O Hf Hf O O Hf O O O O O Hf O O O O O O Ta O Ta Ta Ta O O O O O Po Po O O O O O Po O Po O O", "tags": "10011000111011110011001000001110011011000111110101101001111000011100110012112122211122112221111112212122222121121222112122112111221221122111222111111111111111111111111111", "positions_angstrom": [[8.842, 6.548, 12.568], [8.002, 7.991, 6.29], [7.133, 3.147, 7.66], [7.879, 6.532, 9.683], [3.309, 6.055, 11.308], [8.863, 3.274, 5.753], [6.727, 7.056, 5.903], [1.797, 2.548, 8.739], [2.845, 5.41, 13.839], [6.248, 5.548, 13.153], [6.992, 8.355, 12.016], [3.029, 1.208, 6.825], [0.934, 9.633, 12.127], [8.956, 6.45, 14.208], [0.708, 3.068, 12.038], [4.045, 8.711, 14.441], [7.755, 9.486, 5.628], [6.931, 1.698, 5.404], [6.01, 4.296, 12.113], [5.879, 9.514, 12.011], [6.109, 5.636, 8.036], [7.339, 0.576, 7.764], [-0.104, 3.088, 10.629], [2.779, 5.827, 8.641], [5.842, 5.8, 6.448], [6.678, 1.872, 8.531], [9.803, 2.257, 8.208], [6.895, 0.259, 6.205], [3.798, 9.505, 9.899], [2.218, 7.066, 16.838], [3.136, 4.87, 12.361], [10.271, 7.116, 8.421], [10.006, 3.238, 6.89], [2.975, 0.174, 10.632], [6.956, 3.03, 12.422], [5.298, 10.439, 6.207], [6.234, 4.753, 10.582], [7.418, 1.63, 11.698], [10.113, 4.796, 7.336], [2.876, 5.554, 7.041], [8.895, 7.682, 9.079], [7.131, 1.841, 10.089], [9.179, 8.921, 13.196], [4.687, 9.222, 13.062], [8.581, 8.053, 11.963], [-0.033, 3.335, 13.462], [8.03, 8.326, 7.874], [4.451, 3.901, 12.353], [1.516, 6.285, 6.456], [8.248, 5.125, 14.957], [1.464, 0.278, 11.155], [4.183, 9.732, 8.373], [5.252, 9.497, 10.556], [0.881, 2.665, 6.241], [4.234, 6.1, 6.318], [9.182, 8.451, 10.492], [2.672, 7.916, 14.265], [2.873, 8.181, 9.936], [3.485, 6.689, 9.857], [3.01, 3.944, 6.848], [10.464, 6.344, 6.997], [6.355, 4.455, 5.633], [4.367, 0.51, 7.411], [1.876, 4.107, 11.809], [0.496, 0.597, 9.887], [6.366, 5.996, 9.558], [2.219, 2.569, 7.16], [7.271, 3.165, 6.048], [0.361, 2.131, 9.395], [5.088, 6.956, 9.786], [9.401, 7.14, 5.991], [5.075, 1.674, 8.313], [6.001, 8.097, 20.784], [8.03, 10.239, 24.051], [5.96, 0.842, 16.592], [-0.531, 8.056, 20.756], [4.53, 8.776, 22.658], [7.887, 4.213, 20.572], [1.03, 0.998, 22.471], [1.031, 3.524, 22.659], [6.281, 1.032, 24.427], [6.042, 7.079, 18.999], [0.773, 5.921, 19.27], [8.606, 0.312, 15.127], [6.279, 7.657, 22.948], [2.778, 6.283, 24.419], [4.985, 4.687, 15.327], [3.078, 1.614, 19.09], [1.03, 10.241, 24.052], [2.781, 9.091, 24.479], [8.028, 0.993, 22.468], [4.414, 9.397, 20.457], [5.023, 0.59, 19.398], [9.654, 3.412, 17.157], [3.891, 9.981, 15.439], [6.139, 5.406, 20.149], [8.457, 4.949, 17.123], [2.78, 1.033, 24.422], [1.03, 8.774, 22.66], [0.895, 9.618, 15.28], [4.531, 6.25, 22.466], [1.212, 4.258, 20.354], [2.78, 2.408, 22.952], [8.03, 3.519, 22.663], [4.53, 4.992, 24.048], [6.277, 3.843, 24.478], [2.779, 7.659, 22.949], [-0.687, 1.97, 18.69], [6.279, 9.091, 24.474], [2.58, 6.932, 18.9], [2.705, 10.626, 20.402], [-0.719, 3.84, 24.478], [6.244, 3.008, 20.975], [4.531, 10.242, 24.051], [8.032, 8.77, 22.66], [-0.723, 6.281, 24.428], [6.387, 1.719, 18.376], [2.959, 5.405, 20.306], [8.034, 6.242, 22.467], [0.949, 9.484, 20.585], [1.024, 6.247, 22.469], [2.781, 3.842, 24.477], [2.864, 2.886, 20.887], [-0.876, 7.382, 18.754], [-0.72, 7.654, 22.953], [2.727, 8.091, 20.811], [4.56, 4.265, 20.693], [4.36, 8.26, 18.806], [-0.719, 9.09, 24.479], [6.28, 6.284, 24.419], [4.254, 5.783, 18.147], [1.03, 4.991, 24.051], [6.279, 2.406, 22.953], [-0.644, 3.456, 20.768], [1.304, 2.839, 18.901], [-0.72, 2.405, 22.952], [4.53, 3.525, 22.657], [-0.835, 6.42, 17.019], [6.647, 3.499, 17.299], [-0.054, 0.435, 19.768], [4.533, 0.999, 22.47], [8.03, 4.99, 24.051], [-0.722, 1.03, 24.423], [7.994, 2.734, 19.255], [2.512, 0.328, 17.702], [5.117, 7.632, 15.053], [7.805, 7.465, 14.851], [8.902, 1.15, 12.076], [0.944, 9.912, 17.064], [0.036, 6.608, 14.512], [6.277, 6.172, 14.951], [4.958, 4.318, 17.167], [1.8, 6.408, 15.118], [3.98, 2.604, 16.801], [4.596, 3.209, 18.957], [6.49, 5.96, 16.963], [7.66, 8.032, 18.524], [-0.846, 9.075, 17.374], [4.392, 1.435, 15.17], [7.82, 9.722, 16.571], [1.164, 8.569, 18.712], [8.486, 5.541, 19.141], [1.4, 1.598, 12.132], [6.407, 0.504, 12.33], [0.1, 1.074, 17.016], [10.138, 0.101, 13.537], [2.378, 1.837, 14.844], [0.685, 2.903, 15.427], [1.586, 4.611, 15.953], [8.08, 0.641, 18.064]]}, "run_times": ["melt and quench of 2 cells with the learned potential PET-MAD, 64 runs (170 atoms): 2,126 to 9,686 s each on 4 vCPUs (AMD EPYC, Intel Xeon).", "r²SCAN relaxation, 126 runs (170 atoms): 477 to 2,727 s each on 16 vCPUs (AMD EPYC, Intel Xeon).", "HSE06 single point, 4 runs (170 atoms): 732 to 1,342 s each on 16 vCPUs (AMD EPYC, Intel Xeon)."]}